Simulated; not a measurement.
{"formula": "Ti3CrRh2", "space_group": "Cmmm", "property": "relaxed structure and formation energy", "method": {"name": "r²SCAN", "program": "dft", "known_error": "On alloys and other crystals with few anions or none in our tests, it missed measured formation enthalpies by 0.05 eV per atom and volumes by 1.5% on average. Its competing phases and elements may have used one too. Put on one zero, their energies agreed within 0.13 meV per atom in nine of ten, but about one magnetic run in fifty ended in another state."}, "notes": ["A learned potential took the relaxation's first steps, and DFT finished it. No distortion of lower symmetry was looked for, except any that an order of spins or orbitals brings, so the crystal may be unstable against one.", "The hull is built from a list of measured and predicted phases of these elements, in the same method. Most of those were relaxed by a learned potential and then loosely by DFT, which in a few left the potential's cell as it was.", "In our tests the cohesive energies of 22 transition metals missed by 0.4 eV per atom on average, and a compound carries its elements' errors in proportion.", "The states at the Fermi level are averaged over about 0.1 eV.", "A label such as Ti1 counts that element's sites, in the structure's order.", "The formation energy is relative to ω-Ti (lower in r²SCAN than its usual form), antiferromagnetic bcc Cr and fcc Rh.", "Our list of phases has no other structure of this formula, so none was compared.", "r²SCAN puts the magnetic metals Cr, Fe and Co too low in energy beside many of their compounds, so one that has been made can seem unstable, most of all where that element is among its competing phases. In our tests, the formation energies of CoSb, Co₂P, Zr₂Co, HfCo₂, FeGe, FeSi and Cr₃Si lay about 0.1 to 0.2 eV per atom above measured ones, but those of Pt's alloys with Cr or Fe (CrPt₃, FePt, FePt₃ and Fe₃Pt) lay about as far below."], "values": {"formation_energy_eV_per_atom": -0.595, "energy_above_hull_meV_per_atom": 9, "cohesive_energy_eV_per_atom": 5.33, "band_gap_eV": 0.0, "states_at_fermi_level_per_eV_per_atom": 0.36, "unenhanced_sommerfeld_coefficient_mJ_per_K2_per_mol_of_atoms": 0.85, "density_g_per_cm3": 7.79, "volume_Å3_per_atom": 14.27, "magnetic_order": "none", "dimensions_of_bonding": 3, "is_polar": false, "nearest_neighbours_Å": {"Ti–Cr": 2.55, "Ti–Rh": 2.65}, "neighbours": {"Ti1": "4 Rh at 2.65 Å, 4 Cr at 2.66 Å and 6 Ti (4 at 2.98 and 2 at 3.06 Å)", "Ti2": "2 Cr at 2.55 Å, 6 Rh (4 at 2.66 and 2 at 2.71 Å) and 6 Ti (2 at 2.98, 2 at 3.06 and 2 at 3.21 Å)", "Cr": "8 Ti (4 at 2.55 and 4 at 2.66 Å), 2 Cr at 3.06 Å and 4 Rh at 3.07 Å", "Rh": "8 Ti (2 at 2.65, 4 at 2.66 and 2 at 2.71 Å), 4 Rh (2 at 3.03 and 2 at 3.06 Å) and 2 Cr at 3.07 Å"}, "lowest_mixture_of_other_formulas": [{"formula": "Ti2Rh", "space_group": "I4/mmm", "share_of_atoms": 0.5, "formation_energy_eV_per_atom": -0.667, "structure_is_from": "the Materials Project"}, {"formula": "TiRh", "space_group": "Cmcm", "share_of_atoms": 0.333, "formation_energy_eV_per_atom": -0.814, "structure_is_by_analogy": true}, {"formula": "Cr", "share_of_atoms": 0.167}], "energy_above_that_mixture_meV_per_atom": 9}, "structure": {"cell": {"a": 4.35, "b": 12.863, "c": 3.06}, "sites": [["Ti", "2a", 0, 0, 0], ["Ti", "4i", 0, 0.3417, 0], ["Cr", "2c", 0.5, 0, 0.5], ["Rh", "4j", 0, 0.1679, 0.5]], "relaxed_in": "r²SCAN", "before_relaxation": {"source": "a guess, made by putting other elements into another crystal's structure, and relaxing or resizing it with learned potentials", "space_group": "Cmmm", "cell": {"a": 4.339, "b": 12.909, "c": 3.066}, "sites": [["Ti", "2a", 0, 0, 0], ["Ti", "4i", 0, 0.3419, 0], ["Cr", "2c", 0.5, 0, 0.5], ["Rh", "4j", 0, 0.1689, 0.5]]}}, "notes_on_the_results": {"notes": ["The relaxed crystal is itself among the listed phases, one built by analogy with a form of Ti₃CrCo₂.", "No lower state came from starting with parallel or opposed spins."]}, "run_times": {"relaxation_and_ground_state": ["The learned potential PET-OMat, first guess at the structure, which DFT may not use (6 atoms): 11 s on 4 vCPUs (Intel Xeon).", "r²SCAN single point, 12 runs: from 10 s (6 atoms, 560 k-points, light settings) to 32 s (12 atoms, 243 k-points, spin-polarised, light settings) on 4 vCPUs (AMD EPYC), summing to 3.3 min.", "r²SCAN single point, 7 runs (spin-polarised, light settings): from 13 s (12 atoms, 270 k-points) to 43 s (24 atoms, 192 k-points) on 16 vCPUs (AMD EPYC), summing to 2.7 min.", "r²SCAN relaxation (6 atoms, 432 k-points, 6 steps): 17 s on 4 vCPUs (AMD EPYC).", "r²SCAN relaxation, 4 runs (spin-polarised): from 16 s (6 atoms, 384 k-points, 7 steps) to 72 s (12 atoms, 192 k-points, 10 steps) on 16 vCPUs (AMD EPYC), summing to 2.7 min.", "r²SCAN single point, 3 runs (6 atoms, spin-polarised, light settings): from 38 s (480 k-points) to 43 s (432 k-points) on 4 vCPUs (AMD EPYC), summing to 2.0 min.", "r²SCAN single point, 2 runs (12 atoms, spin-polarised, light settings): 26 s (240 k-points) and 38 s (216 k-points) on 16 vCPUs (AMD EPYC).", "r²SCAN single point with band energies (6 atoms, 486 k-points, bands at 406 k-points): 12 s on 16 vCPUs (AMD EPYC).", "Together these used 2.2 vCPU-hours."]}}